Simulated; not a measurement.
{"formula": "SmFe2Ge2", "space_group": "I4/mmm", "property": "optical response and colour of a metal", "method": {"name": "r²SCAN", "program": "our DFT code", "known_error": "In our tests on 21 metals, its reflectance near 633 nm missed the measured one by 4 percentage points in the median, but by 19 to 28 in copper, TiN and AuAl₂, and in an earlier test by 38 in VN."}, "notes": ["The spectrum is that of independent particles, without local fields or spin–orbit coupling. The free electrons' damping isn't calculated, but taken as 0.1 eV. The transitions between bands are smeared by 0.1 eV, and their lifetimes, which would smooth peaks and dips, are left out.", "A reflectance is a flat surface's at normal incidence, and the colour is that of its mirror reflection in daylight. They and ε are means over polarisations. The film is free-standing and has that mean ε, and the sunlight is AM1.5G. The sphere is far smaller than the wavelength, and a value for a range is a mean over photon energy.", "These are the figures of the magnetic order that is given, and can change much with that order. The plasma energy and colour can be far off if the moments are false. The 4f electrons of Sm are held in the core, so every transition from or to them is missing.", "The lowest plasmon is taken as the first energy at which ε₁ rises through zero with an ε₂ under 2, or under 5 if that zero is sharp. The strongest peak of energy loss can lie far higher. Over 8 eV ε₁ often grazes zero, so the plasmon can be many eV wide, and another zero could have counted. Its energy hasn't been tested against measurement.", "The remaining notes are on the crystal's structure and ground state.", "Sm is calculated as trivalent, with its 4f electrons held in the core, so their moment and levels are left out. Its PAW file is pslibrary's, regenerated with an added f projector that was set by agreement with VASP.", "r²SCAN can give a metal moments that are too large, or that the real one lacks, and can choose the wrong order."], "structure": {"cell": {"a": 3.968, "c": 10.902}, "sites": [["Sm", "2a", 0, 0, 0], ["Fe", "4d", 0, 0.5, 0.25], ["Ge", "4e", 0, 0, 0.3838]], "relaxed_in": "r²SCAN", "starting_structure": "a calculated one from the Materials Project"}, "values": {"unscreened_plasma_energy_of_free_electrons_eV": 3.9, "least_unscreened_plasma_energy_over_polarisations_eV": 3.7, "polarisation_of_plasmon_and_onset": "along c", "lowest_plasmon_eV": 16.19, "interband_onset_eV": null, "reflectance_percent": {"450 nm": 41, "550 nm": 44, "633 nm": 50, "650 nm": 51}, "permittivity_at_633_nm": {"ε1": -0.33, "ε2": 15}, "interband_ε2": {"0.5 eV": 30, "0.75 eV": 27, "1 eV": 27, "1.25 eV": 26, "1.5 eV": 23, "2 eV": 14, "3 eV": 10, "5 eV": 10}, "plasmonic_quality_−ε1/ε2_at_633_nm": 0.02, "colour_CIELAB": {"L*": 73, "a*": 2, "b*": 4, "C*": 5}, "sunlight_absorbed_by_an_opaque_piece_percent": 48, "daylight_through_a_10_nm_film_percent": 33, "width_of_hyperbolic_range_eV": 0.0, "absorption_of_a_small_sphere_in_water_um2_per_um3": {"400 to 700 nm": 18, "700 to 1350 nm": 5.9}, "mean_interband_ε2_from_800_to_2500_nm": 26}, "ground_state": {"method": "r²SCAN", "program": "our DFT code", "energy_above_hull_meV_per_atom": 0, "magnetic_order_without_4f_moments": "ferromagnetic"}, "notes_on_the_results": {"notes": ["The free electrons' plasma energy is 3.90 eV (3.7 across c and 4.3 along c). The plasmon is given for light polarised along c, where the crystal conducts best. That polarisation's ε₁ first rises through zero at 2.08 eV, but with an ε₂ of 11 that is too damped to count as a plasmon. The lowest zero that is sharp, or has little loss, is the plasmon at 16.19 eV.", "For light polarised along c, the ε₂ of the transitions between bands is already over 1 at 0.3 eV, the lowest energy that is looked at, so no onset is given. A clear window, in which it stays under 1 just above the plasmon, is looked for only where the plasmon lies under 5 eV.", "At 633 nm, by axis, ε is 0.49 + 16i across c and −2.0 + 13i along c.", "The absorption of a small sphere of it in water has no strong, clear peak between 0.5 and 5 eV, but rises to 43 μm² per μm³ by 5 eV. The sphere's plasmon needs ε₁ near −3.5 and a small ε₂.", "From 0.67 eV to 2.08 eV, ε₁ is negative for one polarisation and positive for another, and that is the widest of several such stretches. But to count as hyperbolic it has to be larger in size than ε₂ in both, and no such range is 0.05 eV wide. Within that stretch it comes nearest at 0.88 eV, where ε is 9.6 + 28i across c and −12 + 31i along c."]}, "run_times": {"this_property": ["Our DFT code, r²SCAN single point with independent-particle optics (5 atoms, 1,568 k-points, 42 empty bands, spin-polarised): 17 min on 4 vCPUs (AMD EPYC)."]}}